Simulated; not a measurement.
{"material": "amorphous H₅₀B₂₀N₁₈C₁₂ at 1.810 g/cm³", "nominal_atomic_percent": {"B": 20.0, "C": 12.0, "H": 50.0, "N": 18.0}, "how_its_cells_were_made": "Learned potentials (NEPs) cooled 6 melts of about 156 atoms (starting temperature 3400 to 3800 K) at 8.1 to 130 K/ps, at the stated density. Of several coolings of each, the amorphous one of lowest energy was annealed by the learned potential PET-MAD. The amorphous ones were 5 from NEP89. VASP, in r²SCAN+rVV10 without spin, then relaxed each glass's atoms at 0 K. Springs hindered gas molecules from forming while it was hot. The density is an input. So fast a quench leaves far more dangling bonds than a real film has, and the composition may really crystallise or unmix.", "remarks": ["Some of these results are doubtful; see the notes after them."], "cell": "Number 3 of 5. One cell's values scatter about the glass's.", "atoms_in_the_cell": {"B": 31, "C": 18, "H": 77, "N": 28}, "structure": {"method": "A learned potential's quench, last relaxed in r²SCAN+rVV10 by our DFT code.", "cubic_cell_side_angstrom": 9.785, "positions_angstrom": {"B": [[3.14, 8.99, 7.45], [0.64, 2.61, 7.09], [9.03, 2.15, 4.51], [2.41, 6.67, 8.92], [8.6, 6.46, 9.35], [8.24, 6.42, 2.19], [7.14, 1.03, 2.78], [2.66, 4.95, 0.93], [2.13, 1.46, 1.26], [3.29, 3.11, 2.86], [9.22, 4.51, 0.98], [7.63, 9.01, 9.03], [8.47, 4.31, 3.33], [8.51, 3.95, 8.36], [7.93, 6.31, 4.74], [5.43, 9.04, 8.9], [7.24, 5.79, 7.08], [6.74, 8.14, 3.47], [7.35, 0.21, 5.05], [6.68, 8.02, 5.98], [5.81, 1.13, 1.11], [4.61, 6.55, 0.42], [2.56, 1.0, 5.86], [5.04, 0.25, 6.38], [0.26, 2.64, 2.21], [0.38, 2.58, 9.57], [6.45, 7.66, 8.47], [8.76, 4.25, 5.8], [4.61, 2.27, 5.09], [0.28, 6.34, 4.05], [2.08, 8.96, 0.17]], "C": [[0.42, 7.82, 4.55], [7.28, 2.92, 8.45], [1.47, 8.38, 1.5], [1.43, 5.35, 4.28], [2.31, 8.23, 8.61], [4.11, 5.25, 6.13], [1.59, 5.69, 8.02], [3.79, 3.02, 8.63], [6.04, 2.65, 5.56], [8.14, 0.07, 0.54], [4.8, 5.79, 4.91], [1.77, 2.4, 6.04], [2.59, 8.31, 2.56], [8.75, 9.2, 7.94], [5.5, 5.23, 0.24], [3.38, 8.07, 6.2], [8.57, 1.08, 5.52], [6.91, 4.17, 2.86]], "H": [[9.38, 0.36, 5.68], [1.03, 6.2, 7.23], [3.3, 1.06, 2.95], [6.33, 2.1, 6.44], [4.48, 7.28, 8.22], [8.91, 0.44, 7.68], [3.55, 8.54, 5.23], [4.81, 2.78, 8.36], [1.36, 5.05, 5.33], [0.91, 5.19, 8.69], [4.37, 0.89, 8.14], [5.5, 8.83, 1.17], [1.43, 8.07, 4.83], [8.71, 8.56, 7.06], [5.37, 2.1, 0.6], [4.29, 4.19, 6.28], [1.63, 4.49, 0.6], [6.86, 3.05, 9.45], [0.28, 4.57, 7.22], [7.74, 2.01, 0.98], [0.13, 8.52, 3.77], [4.19, 5.69, 4.01], [6.33, 3.6, 3.57], [6.77, 2.42, 4.8], [9.64, 6.91, 8.98], [7.15, 5.2, 8.96], [3.62, 4.06, 8.39], [5.11, 4.35, 0.74], [0.68, 9.07, 1.84], [1.38, 4.45, 3.68], [4.78, 7.11, 1.5], [0.98, 7.41, 1.37], [2.67, 7.32, 3.0], [2.49, 3.15, 6.4], [2.45, 9.02, 3.37], [1.52, 2.82, 5.07], [6.48, 3.19, 7.78], [9.57, 8.0, 5.41], [7.64, 2.0, 3.29], [4.22, 9.71, 0.67], [4.48, 5.73, 7.04], [8.43, 9.11, 1.28], [5.2, 1.99, 3.04], [5.53, 8.37, 3.42], [3.07, 2.42, 8.07], [3.05, 5.4, 6.07], [4.99, 6.84, 4.96], [1.98, 0.25, 5.1], [2.4, 5.81, 4.17], [7.52, 1.86, 8.33], [4.08, 4.91, 2.38], [9.77, 0.75, 3.03], [5.15, 0.33, 3.11], [7.23, 7.59, 0.62], [1.32, 8.21, 8.12], [3.57, 8.49, 2.13], [1.13, 1.55, 3.8], [6.19, 3.7, 5.78], [6.82, 3.67, 1.9], [2.4, 0.29, 7.05], [4.28, 7.5, 6.41], [6.31, 5.01, 7.02], [6.32, 7.04, 1.78], [3.66, 2.9, 9.69], [6.38, 5.12, 2.75], [2.58, 7.34, 6.09], [1.24, 1.09, 8.36], [5.76, 5.32, 4.74], [6.51, 5.33, 0.61], [2.22, 4.92, 7.59], [9.64, 8.91, 8.49], [9.07, 0.54, 0.23], [8.46, 9.32, 3.44], [5.5, 4.99, 8.96], [4.53, 4.01, 4.14], [8.32, 1.54, 6.47], [2.93, 0.91, 9.23]], "N": [[0.7, 1.94, 8.32], [2.81, 1.8, 2.47], [9.44, 3.76, 7.05], [7.54, 7.54, 9.44], [3.31, 4.33, 2.06], [9.37, 3.73, 9.57], [7.15, 7.35, 2.28], [0.91, 2.12, 1.04], [5.25, 9.61, 0.56], [6.69, 7.22, 7.12], [8.75, 5.89, 3.52], [8.74, 5.85, 0.98], [6.27, 9.49, 5.86], [7.97, 5.39, 8.39], [2.59, 0.49, 0.3], [5.6, 1.14, 2.68], [4.56, 9.73, 7.8], [8.14, 5.52, 5.88], [4.07, 1.09, 5.65], [7.17, 7.49, 4.74], [0.19, 1.68, 3.4], [3.14, 6.11, 0.24], [4.04, 3.13, 4.07], [8.83, 3.53, 4.6], [7.37, 1.1, 1.24], [9.37, 3.81, 2.23], [7.48, 9.57, 3.58], [5.03, 7.54, 9.02]]}}, "density": {"method": "It's an input.", "g_per_cm3": 1.81}, "pressure": {"method": "The static pressure at that density, in r²SCAN+rVV10 by our DFT code.", "known_error": "It was within 1.5 GPa of VASP's in 19 films. It depends on the quench, and isn't a prediction of a deposited film's stress.", "caution": "Some of these results are doubtful; see the notes after them.", "gpa": 10.0, "notes_on_the_results": {"caution": ["At this density the quenched network is strongly compressed, so the values below aren't those of a film that is free of stress."]}}, "thermal_conductivity": {"method": "Calculated by the harmonic theory of Allen and Feldman, in r²SCAN+rVV10 without spin, by our plane-wave PAW DFT code. That relaxed the cell's atoms again at its volume, to 0.003 eV/Å, and found its force constants by perturbation theory, at 500 eV and the k-point (¼, ¼, ¼). They were interpolated to 4×4×4 wavevectors, with the long-ranged forces of the Born charges. A mode's diffusivity sums its couplings to the others by the heat flux, and we gave that sum's delta function a Gaussian's standard deviation of 2.2 meV, which is four spacings of the lower half of the modes. The modes have Bose–Einstein statistics, and the structure is frozen at every temperature. Anharmonicity, the long free paths of sound waves, any electrons' heat and a film's interfaces are left out.", "known_error": "It failed its check, and can read far too low. For 17 films of silicon nitride, silicon and carbon at room temperature, it gave a median 0.7 of the measured value, and 0.4 to 1.0 for eight in ten. It told them apart no better than one constant does. Hydrogenated silicon came out at a third of the measured value, and a bulk diamond-like carbon at under a tenth. Three carbon films read 0.8 to 1.5 at room temperature, and 0.4 to 0.9 at 100 K.", "at_300_k_w_per_m_k": 1.08, "along_x_y_and_z_at_300_k_w_per_m_k": [0.879, 1.08, 1.29], "by_temperature_w_per_m_k": {"100 K": 0.413, "150 K": 0.64, "200 K": 0.822, "250 K": 0.966, "300 K": 1.08, "400 K": 1.26, "500 K": 1.38, "600 K": 1.46}}, "dielectric_response": {"method": "Perturbation theory in r²SCAN+rVV10 by our DFT code, on a shifted 2×2×2 mesh, with the ions' part from the harmonic modes at Γ. One soft mode can dominate that part in a cell.", "known_error": "These weren't checked against measurements, and defect levels in a quenched cell's gap can inflate them. In 16 cells the electronic constant was a median 7% above that of a method in VASP, and the static one 11%.", "electronic_dielectric_constant": 3.6, "static_dielectric_constant": 4.81, "mean_born_charges_e": {"B": 1.72, "C": -0.54, "H": 0.07, "N": -1.75}}, "notes_on_the_results": {"remarks": ["1 of the 6 melts ended with crystallites or stacked layers, and is left out.", "The cells together hold free molecules, which a real film might lose: 6 C2H6, 3 CH4."]}, "run_times": ["r²SCAN+rVV10 relaxation, perturbation theory with a field and Allen–Feldman sums in our DFT code (154 atoms): 707 s on 16 vCPUs (AMD EPYC)."]}